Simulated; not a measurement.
{"formula": "MgMnSe2", "space_group": "R3m", "property": "magnetic ground state among collinear orders", "method": {"name": "r²SCAN+rVV10", "program": "dft", "known_error": "On insulators without a U in our tests, it told rightly whether a magnet has a net moment or is an antiferromagnet in 124 of 135, missed measured ordered moments by 0.4 μB on average, and gave an order to 9 of 22 that really have none. Its competing phases and elements may have used any of our builds. Put on one zero, their energies agreed within 0.13 meV per atom in nine of ten, but about one magnetic run in fifty ended in another state."}, "notes": ["The moments are spins alone, and a site's is that within a sphere whose radius is about 0.4 of its atom's shortest bond.", "Without a U, the gap in r²SCAN+rVV10 of a compound with moments on an open d shell can be several times too narrow."], "caution": "Some of these results are doubtful; see the notes after them.", "structure": {"cell": {"a": 4.156, "c": 20.371}, "sites": [["Mg", "3a", 0, 0, 0], ["Mn", "3a", 0, 0, 0.5], ["Se", "3a", 0, 0, 0.1263], ["Se", "3a", 0, 0, 0.6242]], "relaxed_in": "r²SCAN+rVV10", "starting_structure": "a calculated one from the Alexandria database"}, "values": {"magnetic_order": "antiferromagnetic", "kind_of_order_is_decided_in_this_method": true, "net_moment_μB_per_formula_unit": 0.0, "site_moments_μB": {"Mn": [4.27, -4.27]}, "list_of_orders": [{"order": "spins opposed in 2/3 of the Mn–Mn pairs at 4.18 Å, 2/3 at 7.20 Å and 1/3 at 7.24 Å", "energy_meV_per_magnetic_atom": -70}, {"order": "the ground state's order (spins opposed in 2/3 of the Mn–Mn pairs at 4.18 Å, 1/3 at 7.20 Å and 2/3 at 7.24 Å)", "energy_meV_per_magnetic_atom": -70}, {"order": "spins opposed in 2/3 of the Mn–Mn pairs at 4.18 Å, 2/3 at 7.20 Å and 2/3 at 7.24 Å", "energy_meV_per_magnetic_atom": -68}, {"order": "spins opposed in none of the Mn–Mn pairs at 4.18 Å, all at 7.20 Å and none at 7.24 Å", "energy_meV_per_magnetic_atom": -2.6}, {"order": "parallel spins", "energy_meV_per_magnetic_atom": 0}]}, "ground_state": {"method": "r²SCAN+rVV10", "program": "dft", "energy_above_hull_meV_per_atom": 33}, "notes_on_the_results": {"notes": ["By their coarse meshes of k-points, the list's energies can be several meV off.", "Spins are opposed in 2/3 of the Mn–Mn pairs at 4.16 Å. The spins form alternating (101) layers, 3.5 Å apart.", "This is the lowest state found from five collinear starts. The list's distances and energies, per Mn, are from rougher runs with fewer k-points, on the structure relaxed from parallel spins. With the two compared states relaxed and with the full k-points, this state lies 74 meV per Mn below parallel spins.", "By our own fit to the orders' energies, the Mn–Mn pairs at 4.18 Å favour opposed spins, yet this order has 1/3 of them parallel. So a non-collinear order, which this search leaves out, is likely to be lower.", "In its magnetic order, a distortion strains the crystal by up to 0.4%, which is averaged out in the structure that is given."]}}